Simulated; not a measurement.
{"formula": "Fr2Np2O7", "space_group": "C2/m", "property": "magnetic ordering temperature, exchange couplings and magnons", "method": {"name": "r²SCAN+U (U = 1 eV on Np) fit to collinear orders' energies, with a classical Monte Carlo", "program": "The DFT code and UppASD 6.0.2", "known_error": "Our tests had too few crystals with such spins to give its error."}, "notes": ["The couplings are from the energies of collinear orders, with the relaxed crystal held. 14 runs were made, in cells of up to 22 atoms. The k-meshes have 24 to 48 points.", "The Curie–Weiss temperature is much rougher than an ordering temperature, and can have the wrong sign where couplings compete.", "With the same couplings, quantum spins S would have mean-field and Curie–Weiss temperatures (S + 1)/S times as large as these classical ones.", "With a U the couplings and magnons may still be too strong. Classical spins order too low, which can hide that in the temperature.", "The remaining notes are on the crystal's structure and ground state.", "Nearly all the compounds of Fr from which the hull is built are copies of like elements' compounds, so a missing competing phase is likelier than usual.", "The ground state's moments on neptunium are the spins alone, without the orbital moments that spin–orbit coupling brings. The real moments on neptunium, and their order, may be quite different, or they may vanish.", "With spin–orbit coupling a gap in r²SCAN+U is usually too narrow, so it needn't be nearer the real one than the gap without.", "r²SCAN+U can choose the wrong magnetic order, or give one to a crystal that really has none."], "caution": "Some of these results are doubtful; see the notes after them.", "values": {"neel_temperature_K": null}, "structure": {"cell": {"a": 14.343, "b": 4.397, "c": 7.664, "beta": 113.74}, "sites": [["Fr", "4i", 0.4005, 0, 0.6032], ["Np", "4i", 0.1492, 0, 0.991], ["O", "2a", 0, 0, 0], ["O", "4i", 0.093, 0, 0.7311], ["O", "4i", 0.2044, 0, 0.2507], ["O", "4i", 0.3109, 0, 0.0027]], "relaxed_in": "r²SCAN+U (U = 1 eV on Np)", "starting_structure": "a guess, made by putting other elements into another crystal's structure, with its cell estimated from like compounds, by learned potentials and a fit to DFT's volumes"}, "ground_state": {"method": "r²SCAN+U", "program": "dft", "energy_above_hull_meV_per_atom": 0, "magnetic_order": "antiferromagnetic"}, "notes_on_the_results": {"notes": ["Because of the f moments of Np, none of the figures below is given as a value.", "They are fitted to E = −Σ J e·e over pairs of unit vectors, so a positive J favours parallel spins. There are 6 couplings, out to 7.5 Å, which take in those of longer bonds. Of the couplings, 3 are too small to tell from none, and taken as none. The fit has no separate term for one bond within that reach, at 7.18 Å, so its coupling is either missing or taken in by others. The fit misses the energies by 0.04 meV per spin, where those energies span 6.2 meV per spin. The spins are Np 1.0 μB, by the orders' net moments. Spin–orbit coupling is left out, and the functional describes the f moments of Np badly, so what follows may be far from the truth.", "The chief couplings in meV, each with the first atom's number of such neighbours and how their spins lie: Np–Np −1.61 (2 at 3.59 Å, opposed), −2.97 (1 at 4.34 Å, opposed), −0.16 (2 at 4.40 Å, parallel).", "All of one atom's couplings add up to: Np +5.86 meV. In such a sum each counts as positive where it favours this order. In the model, parallel spins lie 6.2 meV per spin above this order, with the structure held.", "In the model this order is stable against every small turn, so no spiral, canting or other order lies lower.", "In a classical Monte Carlo (UppASD) it orders at 6.6 K, against 23 K in mean field. In one direction its order has next to no stiffness, since its layers or chains are hardly coupled or since couplings cancel, and a lone layer or chain of such spins never quite orders. So the Monte Carlo's figure is only an estimate: the temperature at which the order spreads across the finite sample that was simulated, or across one of its layers. Whether and where the real crystal orders would depend on its anisotropy and on quantum fluctuations, which are left out. The Curie–Weiss temperature is −25 K for these classical spins.", "Magnons, by UppASD's linear spin-wave theory without anisotropy: their band is 12 meV wide, and long waves travel at 6.7 km/s in the fastest direction. The long waves' speed in the slowest direction couldn't be settled."]}, "run_times": {"this_property": ["r²SCAN+U single point, 5 runs (spin-polarised): from 50 s to 2.9 min (both of those: 22 atoms, 24 k-points) on 4 vCPUs (Intel Xeon), summing to 8.3 min.", "r²SCAN+U single point, 9 runs (22 atoms, spin-polarised): from 31 s (36 k-points) to 77 s (3×3×3 k-mesh) on 16 vCPUs (Intel Xeon), summing to 6.9 min.", "UppASD, classical Heisenberg Monte Carlo temperature scan with the model's ground state and spin waves (2 spins and 5 couplings per cell, supercells of some thousands of spins): 30 s on 16 vCPUs (AMD EPYC).", "Together these used 2.5 vCPU-hours."]}}